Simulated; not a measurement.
{"formula": "Sr2FeNbO6", "space_group": "P4/mmm", "property": "relaxed structure and formation energy", "method": {"name": "r²SCAN+U (U = 2.5 eV on Fe)", "program": "dft", "known_error": "On oxides and halides with a U in our tests, it missed measured formation enthalpies by 0.03 eV per atom and volumes by 1% on average. Its competing phases and elements may have used any of our builds. Put on one zero, their energies agreed within 0.13 meV per atom in nine of ten, but about one magnetic run in fifty ended in another state."}, "notes": ["A learned potential took the relaxation's first steps, and DFT finished it. No distortion of lower symmetry was looked for, except any that an order of spins or orbitals brings, so the crystal may be unstable against one.", "The hull is built from a list of measured and predicted phases of these elements, in the same method. Most of those were relaxed by a learned potential and then loosely by DFT, which in a few left the potential's cell as it was.", "The energies of the metals with a U, and of O₂, F₂ and Cl₂, each have a shift that is fitted to measured formation enthalpies.", "A label such as O1 counts that element's sites, in the structure's order.", "The formation energy is relative to fcc Sr (ferromagnetic in r²SCAN, unlike the real metal; the moments lower that metal by about 8 meV per Sr atom), Fe's fitted energy, bcc Nb and O₂'s fitted energy.", "The relaxed crystal is itself among the listed phases, one from the Materials Project.", "Its gap is called direct or indirect in the zone of the magnetic cell, which is twice as large as the crystal's primitive cell and folds its bands.", "In our tests on oxides, the gap in r²SCAN with a U missed measured ones by 0.5 eV on average, and was about as often too wide as too narrow.", "r²SCAN+U can choose the wrong magnetic order, or give one to a crystal that really has none."], "structure": {"cell": {"a": 5.63, "c": 3.992}, "sites": [["Sr", "2e", 0, 0.5, 0.5], ["Fe", "1a", 0, 0, 0], ["Nb", "1c", 0.5, 0.5, 0], ["O", "1b", 0, 0, 0.5], ["O", "1d", 0.5, 0.5, 0.5], ["O", "4j", 0.2547, 0.2547, 0]], "relaxed_in": "r²SCAN+U (U = 2.5 eV on Fe)", "before_relaxation": {"source": "a calculated one from the Alexandria database", "space_group": "P4/mmm", "cell": {"a": 5.694, "c": 4.048}, "sites": [["Sr", "2e", 0, 0.5, 0.5], ["Fe", "1a", 0, 0, 0], ["Nb", "1c", 0.5, 0.5, 0], ["O", "1b", 0, 0, 0.5], ["O", "1d", 0.5, 0.5, 0.5], ["O", "4j", 0.2537, 0.2537, 0]]}}, "values": {"formation_energy_eV_per_atom": -2.922, "energy_above_hull_meV_per_atom": 25, "band_gap_eV": 2.2, "gap_is_direct": false, "least_direct_gap_eV": 2.31, "density_g_per_cm3": 5.51, "volume_Å3_per_atom": 12.65, "magnetic_order": "antiferromagnetic", "kind_of_order_is_decided_in_this_method": true, "net_moment_μB_per_formula_unit": 0.0, "dimensions_of_bonding": 3, "is_polar": false, "nearest_neighbours_Å": {"Nb–O": 1.95, "Fe–O": 2.0, "Sr–O": 2.81}, "neighbours": {"Sr": "12 O (4 at 2.81 and 8 at 2.82 Å) [SrO₁₂ cuboctahedron]", "Fe": "6 O (2 at 2.00 and 4 at 2.03 Å) [FeO₆ octahedron]", "Nb": "6 O (4 at 1.95 and 2 at 2.00 Å) [NbO₆ octahedron]", "O1": "2 Fe at 2.00 Å (180° apart) and 4 Sr at 2.81 Å", "O2": "2 Nb at 2.00 Å (180° apart) and 4 Sr at 2.81 Å", "O3": "1 Nb at 1.95 Å, 1 Fe at 2.03 Å (Nb–O–Fe 180°) and 4 Sr at 2.82 Å"}, "shortest_distances_of_other_pairs_Å": {"Sr–Fe": 3.45, "Sr–Nb": 3.45, "Sr–Sr": 3.98, "Fe–Nb": 3.98, "Fe–Fe": 3.99, "Nb–Nb": 3.99}, "lowest_mixture_of_other_formulas": [{"formula": "Sr5Nb4O15", "space_group": "P-3c1", "share_of_atoms": 0.6, "formation_energy_eV_per_atom": -3.308, "structure_is_from": "the Materials Project"}, {"formula": "Sr2Fe2O5", "space_group": "Ima2", "share_of_atoms": 0.338, "formation_energy_eV_per_atom": -2.415}, {"formula": "Fe2O3", "space_group": "R-3c", "share_of_atoms": 0.062, "formation_energy_eV_per_atom": -1.703, "structure_is_from": "the Materials Project"}], "energy_above_that_mixture_meV_per_atom": -16}, "measured": ["Measured on Sr2FeNbO6 (cubic double perovskite, Fm-3m): band gap 2.06 eV."], "notes_on_the_results": {"notes": ["Through its 12 O, Sr shares faces with 6 Sr, 4 Fe and 4 Nb, and corners with 12 Sr. Through its 6 O, Fe shares faces with 8 Sr, and corners with 2 Fe (Fe–O–Fe 180°) and 4 Nb. Through its 6 O, Nb shares faces with 8 Sr, and corners with 4 Fe and 2 Nb (Nb–O–Nb 180°).", "The crystal lies 25 meV per atom above another structure of this formula, one from OQMD in space group I4/m. That structure has a formation energy of −2.947 eV per atom and 12.5 Å³ per atom, and is listed with 10 atoms in its primitive cell. On its own mesh of k-points, that structure's gap is 2.6 eV in r²SCAN+U (a full calculation may find another magnetic order, and a gap that differs by about 1 eV).", "Occupations of the d shells' natural orbitals, out of 1 for each spin, with U = 2.5 eV on Fe: Fe, majority 1.00 × 3, 0.99 × 2 and minority 0.29, 0.22, 0.11 × 2, 0.08."]}, "run_times": {"relaxation_and_ground_state": ["The learned potential PET-OMat, first guess at the structure, which DFT may not use (10 atoms): 8 s on 4 vCPUs (AMD EPYC).", "r²SCAN+U single point, 10 runs (spin-polarised): from 7 s (10 atoms, 72 k-points) to 23 s (20 atoms, 32 k-points, light settings) on 4 vCPUs (AMD EPYC), summing to 2.0 min.", "r²SCAN+U single point (20 atoms, 160 k-points, spin-polarised): 11 s on 16 vCPUs (AMD EPYC).", "r²SCAN+U relaxation, 2 runs (spin-polarised): 8 s (10 atoms, 175 k-points, 4 steps) and 13 s (20 atoms, 36 k-points, 5 steps) on 16 vCPUs (AMD EPYC).", "r²SCAN+U single point (10 atoms, 72 k-points, light settings): 5 s on 4 vCPUs (AMD EPYC).", "r²SCAN+U single point with band energies, 3 runs (20 atoms, 160 k-points, spin-polarised): from 13 s (bands at 59 k-points) to 19 s (bands at 48 k-points) on 16 vCPUs (AMD EPYC), summing to 48 s.", "Together these used 30 vCPU-minutes."]}}